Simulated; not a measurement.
{"reaction": "[Fe(C₂H₇NO)(H₂O)₄]²⁺ + C₂H₇NO ⇌ [Fe(C₂H₇NO)₂(H₂O)₂]²⁺ + 2 H₂O", "what": "Binding of C₂H₇NO, to give Fe(II) with 2 × ethanolamine, at a net charge of +2", "ligand": {"name": "ethanolamine", "as_a_neutral_molecule": "C₂H₇NO", "SMILES_without_its_movable_protons,_and_with_its_donors_numbered": "[NH2:1]CC[O-:2]"}, "about": "An equilibrium in water at 25 °C and infinite dilution, of the sort that decides what wet etches, cleans and polishes dissolve and keep in solution. A complex here has one central atom, and is given in its lowest form found, with whatever number of bound waters that has. Ions and ligands are crossed to fill series, so many of these species would really precipitate, polymerise or react further, or form too slowly to be seen, and none of that is considered.", "series": ["Binding of C₂H₇NO, to give M(II) with 2 × ethanolamine, at a net charge of +2", "Binding of L, with a charge of 0, to give Fe(II) with 2 × L, at a net charge of +2", "Binding of C₂H₇NO, to give Fe(II) with n × ethanolamine, at a net charge of +2"], "method": {"solvent": "There are two models of the water, both inside a continuum. The fuller one gives each solute 12 explicit outer waters, beyond any that are bound to its centre. The other has no outer waters. The continuum has no hydrogen bonds, and hydrates small or highly charged ions too weakly, so without outer waters a reaction that neutralises charge is often too favourable by many powers of ten.", "structures": "The learned potential OrbMol-v2, with a cheap continuum and corrections from DFT, searched the number of bound waters, the donors, the protons' places, the shape and the conformation. The lowest forms were then relaxed in B3LYP-D4 by PySCF, in C-PCM water with SMD's radii, with def2-SVP on H to F, def2-TZVP on heavier atoms (less the main groups' f functions), and diffuse functions on N, chalcogens and halogens. They were ranked by their free energy in ωB97M-V, the main method, less 8 kJ/mol for each bound water, which is our estimate of its gain from outer waters. The lowest was given outer waters, as were any close second and any likely form with one or two more bound waters, which may last only among outer ones. The lowest of those was then taken, by that method and the potential's vibrations, or by DFT's own where those were in doubt. It's used in every method. The model with no outer waters uses the form from which that cluster was begun, which needn't be its own lowest. Except under its clusters, a species is described below as it is with no outer waters.", "outer_waters": "The learned potential searched about 250 arrangements of the outer waters on that form, and B3LYP-D4 relaxed the whole of the likeliest cluster in which the solute keeps its protons and ligands. Its vibrations are from one-sided differences of DFT's forces, less the potential's estimate of their anharmonic error. A solute X has the chemical potential of X(H₂O)₁₂, less that of (H₂O)₁₂ at a twelfth of the liquid's concentration. One minimum so stands for the liquid's many arrangements. Bound waters may come off as it relaxes, which leaves more than 12 outer ones, and those further ones are subtracted at water's own chemical potential. The solute's conformation isn't searched again among the waters, so it may keep an inner hydrogen bond that they would really open. A free ligand, or an ion with only water's ligands, usually has the mean of two or three independent searches. Any CCSD(T) value with outer waters is ωB97M-V's, plus what CCSD(T) changes in the reaction without them, in which each proton is for this counted as H₃O⁺ less H₂O. There is none if a species has another form among the waters.", "free_energies": "All methods share the terms for nuclear motion: a rigid rotor with B3LYP-D4's unscaled harmonic vibrations, from differences of its forces, with Grimme's free-rotor entropy for modes under about 100 cm⁻¹. Small imaginary wavenumbers, which waters' nearly free turns often give, count as real. The terms include the spin's multiplicity and the symmetry number, which for a complex and its clusters is that of its donors on the nearest ideal polyhedron, halved if it's chiral and its ligand isn't. A linear complex has the whole molecule's, if that is larger. Other forms, conformers and orbital degeneracy aren't counted. Solutes are at 1 mol/L, and water is the pure liquid.", "energies": "Final energies are single points by PySCF, in the def2-TZVPD basis with density fitting, in SMD's continuum of water at 25 °C, with SMD18's radii for Br and I and at least 2 Å for each metal. Elements past Kr have def2's scalar-relativistic core potentials, and there is no other relativity, no spin–orbit coupling and no counterpoise correction. The second continuum is C-PCM, with 1.2 times the van der Waals radii (1.32 Å for H, and at least 2.4 Å for metals) and no surface tensions. The values in a vacuum are on the same structures. There most ions with two or more negative charges don't bind their last electrons, which only the basis holds in. Open shells are unrestricted. Several fillings of the centre's open shell were tried where its levels lie close.", "water": "With outer waters, a water molecule's chemical potential is the step from (H₂O)₁₂ to (H₂O)₁₃, by the means of about 16 searches of each. Without them, it's that of one molecule in the continuum, at 55.34 mol/L.", "properties": "Charges, spins and Wiberg's bond orders are of ωB97M-V's orbitals in SMD, in intrinsic atomic orbitals that are built on the free atoms' Hartree–Fock orbitals. The frontier levels are that calculation's too, where the lowest empty one is often a diffuse state, and the dipole is about the centre of mass.", "tests": "Of 464 species that were searched again with twice the starts, 13 came out over 14 kJ/mol lower with outer waters, which is 2.5 powers of ten in a constant, and 13 as much higher. The largest fall was 25 kJ/mol. Of 925 searches of outer waters on ions that had several, 1 ended over 25 kJ/mol above their middle one, or the lower of two. Such a stray is left out, but wouldn't be noticed in a complex with a ligand, which nearly always has only one. In 189 reactions with no outer waters, ωB97M-V/def2-QZVPPD was 2.9 kJ/mol from the main method on average (4.2% of their free energies' mean size). In 189 reactions with no outer waters, ωB97M-V by Psi4 was 0.9 kJ/mol from the main method on average (1.3% of their free energies' mean size).", "runs": "The runs below include those on rival forms, whose warnings needn't apply to the forms that are used."}, "results": [{"model": "with 12 outer waters", "equation": "[Fe(C₂H₇NO)(H₂O)₄]²⁺ + C₂H₇NO ⇌ [Fe(C₂H₇NO)₂(H₂O)₂]²⁺ + 2 H₂O", "known_error": "Against 553 binding constants that were measured, or follow from measured constants, ωB97M-V's values with 12 outer waters were 2.5 powers of ten off on average (50% of their mean size), with a mean error of +1.8. The other methods' average misses were: PBE0-D3(BJ) 3.3, r²SCAN-D4 2.9, CCSD(T) 2.5 (on 131). Between like-charged cases that differ only in the ion or the ligand, the 2741 changes were off by 67% of their measured mean size, and 92% of the 1754 of a power of ten or more had the right sign. Within one oxidation state, the 2708 changes were off by 67% of their measured mean size, and 92% of the 1736 of a power of ten or more had the right sign. The check of ωB97M-V, whose marks were 2 powers of ten, 50% and 85%, was missed. For the 172 with a ligand that we class, like this one, as binding by two donors, the mean error was +2.3, with a standard deviation of 1.8. For the 78 with this case's charges, the mean error was +2.4, with a standard deviation of 1.8. For the 8 with this ion, the mean error was +4.6, with a standard deviation of 3.8. Too few have this ligand to give an error for those.", "scatter": "Independent searches of one solute's outer waters scatter by about 6 kJ/mol, which here is a standard deviation of about 1.5 in the value.", "log₁₀ K of binding": {"ωB97M-V": 0.9, "PBE0-D3(BJ)": 0.9, "r²SCAN-D4": 0.0}, "agreement": "The 3 methods agree in sign, and span 0.9. They share the structures and the model of the water, whose errors aren't in that spread."}, {"model": "with no outer waters", "equation": "[Fe(C₂H₇NO)(H₂O)₄]²⁺ + C₂H₇NO ⇌ [Fe(C₂H₇NO)₂(H₂O)₂]²⁺ + 2 H₂O", "known_error": "Against 553 binding constants that were measured, or follow from measured constants, ωB97M-V's values with no outer waters were 9.3 powers of ten off on average (185% of their mean size), with a mean error of +9.3. The other methods' average misses were: PBE0-D3(BJ) 10.0, r²SCAN-D4 10.1, LC-ωPBE-D3(BJ) 10.4, CCSD(T) 9.1 (on 188). Between like-charged cases that differ only in the ion or the ligand, the 2741 changes were off by 121% of their measured mean size, and 93% of the 1754 of a power of ten or more had the right sign. Within one oxidation state, the 2708 changes were off by 120% of their measured mean size, and 93% of the 1736 of a power of ten or more had the right sign. The check of ωB97M-V, whose marks were 2 powers of ten, 50% and 85%, was missed. For the 172 with a ligand that we class, like this one, as binding by two donors, the mean error was +9.8, with a standard deviation of 4.6. For the 78 with this case's charges, the mean error was +4.3, with a standard deviation of 3.5. For the 8 with this ion, the mean error was +8.9, with a standard deviation of 8.7. Too few have this ligand to give an error for those.", "log₁₀ K of binding": {"ωB97M-V": 4.8, "PBE0-D3(BJ)": 5.2, "r²SCAN-D4": 4.6, "LC-ωPBE-D3(BJ)": 6.2}, "agreement": "The 4 methods agree in sign, and span 1.6, or 33% of ωB97M-V's value. They share the structures and the model of the water, whose errors aren't in that spread.", "in_another_continuum": {"ωB97M-V in C-PCM": 6.5}}], "free_energy's_parts_kJ_per_mol": {"ωB97M-V energy in a vacuum": -65.2, "ωB97M-V SMD solvation": 41.2, "B3LYP-D4 nuclear motion, with spin and symmetry": -3.3, "total with no outer waters": -27.2, "ωB97M-V change to the model with outer waters": 22.0, "total with 12 outer waters": -5.2}, "species": [{"species": "[Fe(C₂H₇NO)(H₂O)₄]²⁺", "spin": "quintet", "spins_tried": ["quintet"], "ωB97M-V_⟨S²⟩": 6.006, "coordination_number": 6, "shape": "octahedral", "opposite_each_other": ["H₂O and H₂O", "H₂O and alcohol OH of C₂H₇NO", "H₂O and amine N of C₂H₇NO"], "bonds_to_the_centre": [{"donor": "amine N of C₂H₇NO", "B3LYP-D4_lengths_Å": [2.161], "ωB97M-V_bond_orders": [0.22]}, {"donor": "alcohol OH of C₂H₇NO", "B3LYP-D4_lengths_Å": [2.237], "ωB97M-V_bond_orders": [0.13]}, {"donor": "H₂O", "B3LYP-D4_lengths_Å": [2.141, 2.141, 2.169, 2.17], "ωB97M-V_bond_orders": [0.17, 0.17, 0.15, 0.15]}], "ωB97M-V_charges_e": {"Fe": 1.42, "C₂H₇NO": 0.21, "H₂O, on average": 0.09}, "ωB97M-V_spin_on_the_centre": 3.79, "the_ligands'_movable_protons_are_on": {"alcohol O, bound to the centre": 1}, "most_positive_proton": {"on": "O", "ωB97M-V_charge_e": 0.437, "B3LYP-D4_bond_length_Å": 0.971}, "ωB97M-V_levels_eV": {"highest filled": -8.815, "lowest empty": 0.426}, "ωB97M-V_dipole_D": 2.1, "ωB97M-V_SMD_solvation_energy_kJ_per_mol": -852.5, "B3LYP-D4_zero_point_energy_kJ_per_mol": 519.1, "symmetry_number": 1, "searched": {"relaxations by the learned potential": 528, "constitutions ranked by DFT": 56, "forms that DFT began to relax": 11}, "other_forms": [{"form": "[Fe(C₂H₇NO)(H₂O)₅]²⁺", "spin": "quintet", "shape": "octahedral", "donors": {"amine N of C₂H₇NO": 1, "H₂O": 5}, "the_ligands'_movable_protons_are_on": {"alcohol O": 1}, "free_energy_above_it_with_no_outer_waters_kJ_per_mol": {"ωB97M-V": 14.6, "PBE0-D3(BJ)": 13.0, "r²SCAN-D4": 11.5, "LC-ωPBE-D3(BJ)": 19.0}}, {"form": "[Fe(C₂H₇NO)(H₂O)₅]²⁺", "spin": "quintet", "shape": "octahedral", "donors": {"alcohol OH of C₂H₇NO": 1, "H₂O": 5}, "the_ligands'_movable_protons_are_on": {"alcohol O, bound to the centre": 1}, "free_energy_above_it_with_no_outer_waters_kJ_per_mol": {"ωB97M-V": 24.9, "PBE0-D3(BJ)": 20.6, "r²SCAN-D4": 17.2, "LC-ωPBE-D3(BJ)": 28.4}}], "forms_compared_with_outer_waters": {"about": "Each is from its own search, and as DFT left it. Their free energies are by ωB97M-V and the learned potential's vibrations, and are unsure by about 10 kJ/mol. ", "forms": [{"form": "[Fe(C₂H₇NO)(H₂O)₄]²⁺", "spin": "quintet", "shape": "octahedral", "donors": {"amine N of C₂H₇NO": 1, "alcohol OH of C₂H₇NO": 1, "H₂O": 4}, "the_ligands'_movable_protons_are_on": {"alcohol O, bound to the centre": 1}, "free_energy_kJ_per_mol": 0}, {"form": "[Fe(C₂H₇NO)(H₂O)₅]²⁺", "spin": "quintet", "shape": "octahedral", "donors": {"amine N of C₂H₇NO": 1, "H₂O": 5}, "the_ligands'_movable_protons_are_on": {"alcohol O": 1}, "free_energy_kJ_per_mol": 12}]}, "its_clusters_with_outer_waters": [{"hydrogen_bonds_given_to_the_outer_waters": 9, "hydrogen_bonds_taken_from_them": 2, "ωB97M-V_charge_on_them_e": 0.52, "B3LYP-D4_bonds_to_the_centre_Å": {"amine N of C₂H₇NO": [2.176], "alcohol OH of C₂H₇NO": [2.309], "H₂O": [2.123, 2.155, 2.172, 2.178]}, "ωB97M-V_chemical_potential_less_that_with_no_outer_waters_kJ_per_mol": -28.0}]}, {"species": "C₂H₇NO", "spin": "singlet", "the_ligands'_movable_protons_are_on": {"alcohol O": 1}, "most_positive_proton": {"on": "O", "ωB97M-V_charge_e": 0.397, "B3LYP-D4_bond_length_Å": 0.97}, "ωB97M-V_most_negative_donor's_charge_e": -0.72, "ωB97M-V_levels_eV": {"highest filled": -9.259, "lowest empty": 1.244}, "ωB97M-V_dipole_D": 1.69, "ωB97M-V_SMD_solvation_energy_kJ_per_mol": -39.8, "B3LYP-D4_zero_point_energy_kJ_per_mol": 255.5, "symmetry_number": 1, "searched": {"relaxations by the learned potential": 132, "constitutions ranked by DFT": 2, "forms that DFT began to relax": 4}, "its_clusters_with_outer_waters": [{"hydrogen_bonds_given_to_the_outer_waters": 1, "hydrogen_bonds_taken_from_them": 3, "ωB97M-V_charge_on_them_e": -0.17, "ωB97M-V_chemical_potential_less_that_with_no_outer_waters_kJ_per_mol": 5.1}, {"hydrogen_bonds_given_to_the_outer_waters": 2, "hydrogen_bonds_taken_from_them": 3, "ωB97M-V_charge_on_them_e": -0.16, "ωB97M-V_chemical_potential_less_that_with_no_outer_waters_kJ_per_mol": 7.3}, {"hydrogen_bonds_given_to_the_outer_waters": 1, "hydrogen_bonds_taken_from_them": 2, "ωB97M-V_charge_on_them_e": -0.12, "ωB97M-V_chemical_potential_less_that_with_no_outer_waters_kJ_per_mol": 11.8}]}, {"species": "[Fe(C₂H₇NO)₂(H₂O)₂]²⁺", "spin": "quintet", "spins_tried": ["quintet"], "ωB97M-V_⟨S²⟩": 6.006, "coordination_number": 6, "shape": "octahedral", "opposite_each_other": ["H₂O and alcohol OH of C₂H₇NO", "H₂O and amine N of C₂H₇NO", "alcohol OH of C₂H₇NO and amine N of C₂H₇NO"], "bonds_to_the_centre": [{"donor": "amine N of C₂H₇NO", "B3LYP-D4_lengths_Å": [2.168, 2.177], "ωB97M-V_bond_orders": [0.22, 0.21]}, {"donor": "alcohol OH of C₂H₇NO", "B3LYP-D4_lengths_Å": [2.197, 2.249], "ωB97M-V_bond_orders": [0.14, 0.12]}, {"donor": "H₂O", "B3LYP-D4_lengths_Å": [2.149, 2.167], "ωB97M-V_bond_orders": [0.16, 0.15]}], "ωB97M-V_charges_e": {"Fe": 1.4, "C₂H₇NO, on average": 0.21, "H₂O, on average": 0.09}, "ωB97M-V_spin_on_the_centre": 3.78, "the_ligands'_movable_protons_are_on": {"alcohol O, bound to the centre": 2}, "most_positive_proton": {"on": "O", "ωB97M-V_charge_e": 0.437, "B3LYP-D4_bond_length_Å": 0.971}, "ωB97M-V_levels_eV": {"highest filled": -8.656, "lowest empty": 0.543}, "ωB97M-V_dipole_D": 0.96, "ωB97M-V_SMD_solvation_energy_kJ_per_mol": -789.5, "B3LYP-D4_zero_point_energy_kJ_per_mol": 656.2, "symmetry_number": 0.5, "searched": {"relaxations by the learned potential": 220, "constitutions ranked by DFT": 32, "forms that DFT began to relax": 9}, "other_forms": [{"form": "[Fe(C₂H₇NO)₂(H₂O)₃]²⁺", "spin": "quintet", "shape": "octahedral", "donors": {"amine N of C₂H₇NO": 2, "alcohol OH of C₂H₇NO": 1, "H₂O": 3}, "the_ligands'_movable_protons_are_on": {"alcohol O": 1, "alcohol O, bound to the centre": 1}, "free_energy_above_it_with_no_outer_waters_kJ_per_mol": {"ωB97M-V": 19.0, "PBE0-D3(BJ)": 16.8, "r²SCAN-D4": 15.2, "LC-ωPBE-D3(BJ)": 22.9}}], "B3LYP-D4_harmonic_wavenumbers_cm⁻¹": "60i 45 62 65 78 88 106 112 127 137 148 185 218 230 254 274 295 303 312 326 368 372 388 417 424 484 499 507 530 583 596 868 870 889 892 992 996 1015 1016 1062 1068 1086 1089 1168 1173 1221 1228 1287 1288 1320 1321 1390 1391 1440 1441 1454 1454 1471 1472 1576 1577 1582 1584 3044 3046 3057 3060 3107 3110 3120 3122 3474 3476 3544 3546 3747 3756 3779 3780 3825 3835", "B3LYP-D4_atoms_Å": "Fe 0.000 0.000 0.000; N -0.744 -1.782 1.007; C -0.367 -2.960 0.196; C -0.631 -2.684 -1.272; O 0.086 -1.482 -1.620; H -1.762 -1.735 1.107; H -0.377 -1.875 1.956; H -0.918 -3.866 0.496; H 0.706 -3.148 0.349; H -1.708 -2.530 -1.454; H -0.279 -3.523 -1.890; N -1.906 0.769 -0.690; C -1.716 2.136 -1.224; C -0.486 2.174 -2.108; O 0.626 1.711 -1.318; H -2.596 0.780 0.064; H -2.291 0.157 -1.415; H -1.582 2.817 -0.372; H -2.590 2.479 -1.801; H -0.298 3.200 -2.460; H -0.614 1.514 -2.983; O 0.033 1.344 1.700; O 2.078 -0.405 0.372; H -0.149 -1.197 -2.517; H 1.386 1.532 -1.894; H 0.303 0.999 2.566; H 0.491 2.193 1.600; H 2.562 -0.847 -0.345; H 2.637 0.338 0.651", "forms_compared_with_outer_waters": {"about": "Each is from its own search, and as DFT left it. Their free energies are by ωB97M-V and the learned potential's vibrations, and are unsure by about 10 kJ/mol. ", "forms": [{"form": "[Fe(C₂H₇NO)₂(H₂O)₂]²⁺", "spin": "quintet", "shape": "octahedral", "donors": {"amine N of C₂H₇NO": 2, "alcohol OH of C₂H₇NO": 2, "H₂O": 2}, "the_ligands'_movable_protons_are_on": {"alcohol O, bound to the centre": 2}, "free_energy_kJ_per_mol": 0}, {"form": "[Fe(C₂H₇NO)₂(H₂O)₃]²⁺", "spin": "quintet", "shape": "octahedral", "donors": {"amine N of C₂H₇NO": 2, "alcohol OH of C₂H₇NO": 1, "H₂O": 3}, "the_ligands'_movable_protons_are_on": {"alcohol O": 1, "alcohol O, bound to the centre": 1}, "free_energy_kJ_per_mol": 7}]}, "its_clusters_with_outer_waters": [{"hydrogen_bonds_given_to_the_outer_waters": 7, "hydrogen_bonds_taken_from_them": 3, "ωB97M-V_charge_on_them_e": 0.35, "B3LYP-D4_bonds_to_the_centre_Å": {"amine N of C₂H₇NO": [2.179, 2.195], "alcohol OH of C₂H₇NO": [2.181, 2.278], "H₂O": [2.12, 2.182]}, "ωB97M-V_chemical_potential_less_that_with_no_outer_waters_kJ_per_mol": -16.0}], "the_first_cluster's_B3LYP-D4_atoms_Å": "Fe 0.000 0.000 0.000; N -0.843 -1.353 1.510; C -0.719 -2.737 1.008; C -1.110 -2.789 -0.458; O -0.322 -1.820 -1.157; H -1.828 -1.123 1.671; H -0.382 -1.260 2.416; H -1.341 -3.446 1.578; H 0.332 -3.042 1.118; H -2.182 -2.556 -0.580; H -0.924 -3.797 -0.862; N -1.892 0.884 -0.621; C -1.617 2.071 -1.456; C -0.602 1.706 -2.523; O 0.554 1.114 -1.908; H -2.433 1.158 0.204; H -2.463 0.212 -1.140; H -1.207 2.857 -0.805; H -2.531 2.464 -1.932; H -0.306 2.593 -3.101; H -1.027 0.962 -3.216; O 0.235 1.593 1.472; O 2.060 -0.450 0.224; H -0.507 -1.850 -2.131; H 1.327 1.744 -1.942; H 0.554 1.247 2.347; H 0.781 2.396 1.280; H 2.446 -1.054 -0.472; H 2.649 0.349 0.266; O 2.478 7.297 -1.773; H 2.375 7.642 -2.674; H 3.437 7.292 -1.625; O 3.580 1.791 0.261; H 3.060 2.533 0.659; H 4.449 1.802 0.689; O 1.006 0.518 3.827; H 1.620 1.051 4.354; H 1.532 -0.266 3.528; O 3.546 1.347 -4.593; H 3.332 1.838 -5.403; H 4.481 1.103 -4.689; O 3.005 -2.061 -1.684; H 2.642 -1.588 -2.476; H 3.968 -2.023 -1.780; O -2.374 2.348 2.106; H -1.434 2.110 1.930; H -2.604 1.857 2.908; O 1.286 4.811 -1.386; H 1.819 4.132 -1.855; H 1.735 5.670 -1.557; O -0.649 -1.861 -3.835; H 0.242 -1.484 -4.017; H -0.629 -2.758 -4.200; O 2.378 -1.577 2.730; H 1.893 -2.415 2.764; H 2.270 -1.258 1.802; O 2.722 2.602 -2.229; H 3.258 2.295 -1.464; H 3.109 2.204 -3.040; O 1.782 -0.616 -3.637; H 1.328 -0.014 -2.998; H 2.400 -0.025 -4.120; O 1.825 3.731 1.005; H 1.608 4.233 0.170; H 1.907 4.387 1.713"}], "run_times": ["a search by a learned potential (OrbMol-v2, with a cheap continuum), with single points by B3LYP-D4 in C-PCM water in PySCF, 3 runs (3 to 30 atoms): 18 to 573 s each on 8 vCPUs (AMD EPYC).", "relaxation of the likeliest forms by B3LYP-D4 in C-PCM water, in PySCF, 3 runs (27 to 35 atoms): 903 to 2,106 s each on 16 vCPUs (AMD EPYC).", "a search by a learned potential (OrbMol-v2, with a cheap continuum), with single points and forces by B3LYP-D4 in C-PCM water in PySCF, 2 runs (30 atoms): 1,041 to 1,406 s each on 8 vCPUs (AMD EPYC).", "relaxation of the likeliest forms by B3LYP-D4 in C-PCM water, in PySCF, 2 runs (3 to 11 atoms): 17 to 141 s each on 4 vCPUs (AMD EPYC, Intel Xeon).", "vibrations by B3LYP-D4 in C-PCM water, in PySCF, 2 runs (3 to 11 atoms): 5 to 93 s each on 4 vCPUs (AMD EPYC).", "def2-TZVPD single points in PySCF, in four functionals in SMD water, and in ωB97M-V also in C-PCM and a vacuum, 10 runs (3 to 29 atoms): 11 to 1,423 s each on 4 vCPUs (AMD EPYC, Intel Xeon).", "vibrations by B3LYP-D4 in C-PCM water, in PySCF, 4 runs (24 to 29 atoms): 627 to 1,562 s each on 16 vCPUs (AMD EPYC, Intel Xeon).", "a search of outer waters by a learned potential (OrbMol-v2, with a cheap continuum), 7 runs (47 to 68 atoms): 694 to 1,416 s each on 32 vCPUs (AMD EPYC, Intel Xeon).", "relaxation with outer waters by B3LYP-D4 in C-PCM water, in PySCF, 4 runs (60 to 68 atoms): 1,433 to 2,599 s each on 32 vCPUs (AMD EPYC, Intel Xeon).", "def2-TZVPD single points in PySCF, in three functionals in SMD water, 4 runs (60 to 68 atoms): 958 to 2,111 s each on 32 vCPUs (AMD EPYC, Intel Xeon).", "vibrations with outer waters by B3LYP-D4 in C-PCM water, in PySCF, 12 runs (47 to 65 atoms): 1,372 to 3,052 s each on 32 vCPUs (AMD EPYC, Intel Xeon).", "relaxation with outer waters by B3LYP-D4 in C-PCM water, in PySCF, 3 runs (47 atoms): 538 to 702 s each on 16 vCPUs (AMD EPYC, Intel Xeon).", "def2-TZVPD single points in PySCF, in three functionals in SMD water, 3 runs (47 atoms): 525 to 558 s each on 16 vCPUs (AMD EPYC, Intel Xeon).", "a search by a learned potential (OrbMol-v2, with a cheap continuum), with single points and forces by B3LYP-D4 in C-PCM water in PySCF (38 atoms): 1,734 s on 16 vCPUs (Intel Xeon).", "def2-TZVPD single points in PySCF, in four functionals in SMD water, and in ωB97M-V also in C-PCM and a vacuum, 3 runs (32 to 35 atoms): 1,020 to 1,160 s each on 8 vCPUs (AMD EPYC, Intel Xeon).", "vibrations by B3LYP-D4 in C-PCM water, in PySCF (32 atoms): 1,306 s on 32 vCPUs (Intel Xeon)."]}